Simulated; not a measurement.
{"formula": "Cu4HgF12", "space_group": "Immm", "property": "plasma frequency and Fermi velocity", "method": {"name": "r²SCAN", "program": "The DFT code and BoltzTraP2 26.3.1", "known_error": "In our tests on 28 metals, its plasma frequencies missed the measured ones by 13% in the median and were mostly too high, most of all in the magnets Fe and FeSn, at 1.7 and 2.6 times the measured."}, "notes": ["These are the figures of the magnetic order that is given, and can change much with that order.", "The remaining notes are on the crystal's structure and ground state.", "Without a U, r²SCAN can turn an insulating oxide or halide with moments into a metal.", "r²SCAN can give a metal moments that are too large, or that the real one lacks, and can choose the wrong order."], "caution": "Some of these results are doubtful; see the notes after them.", "values": {"plasma_frequency_eV": null, "rms_fermi_velocity_1e5_m_per_s": null, "resistivity_times_mean_free_path_1e-16_ohm_m2": null}, "structure": {"cell": {"a": 7.361, "b": 7.502, "c": 7.92}, "sites": [["Cu", "8k", 0.25, 0.25, 0.25], ["Hg", "2a", 0, 0, 0], ["F", "8l", 0, 0.2955, 0.2734], ["F", "8m", 0.1968, 0, 0.258], ["F", "8n", 0.212, 0.2304, 0]], "relaxed_in": "r²SCAN", "starting_structure": "a calculated one from the Alexandria database"}, "ground_state": {"method": "r²SCAN", "program": "dft", "energy_above_hull_meV_per_atom": 3, "magnetic_order": "antiferromagnetic"}, "notes_on_the_results": {"notes": ["The sums over the Fermi surface are at 300 K, without spin–orbit coupling. The plasma frequency is Drude's, unscreened. All electrons are taken to have one mean free path λ, which isn't calculated. Correlations that make electrons heavier are left out. The figures below failed a check, so they are only a guide, and aren't given as values.", "The plasma frequency is 2.79 eV along c, 0.28 along b and 0.18 along a, with a root mean square of 1.62. The root-mean-square velocity is 3.57 × 10⁵ m/s. On their own k-mesh, these sums have 0.10 states per eV and atom at the Fermi level.", "The resistivity times λ is 24.9 × 10⁻¹⁶ Ω m² along c, 1500 along b and 4100 along a, with a harmonic mean of 73.1. A product of over 999 isn't given as a value, since it is only rough, and the k-mesh's noise can make it far too low.", "The figures for the poorest direction aren't settled, since a plasma frequency differs by 0.11 eV between the two densest k-meshes that were used.", "These figures fail our check of the slopes at some points, where the interpolated ones are about 12% too shallow.", "The remaining notes are on the crystal's structure and ground state.", "The crystal's relaxation began in space group I4/mmm with 17 atoms in the primitive cell, and didn't keep that symmetry."]}, "run_times": {"this_property": ["r²SCAN single point with band energies, 53 runs (17 atoms, 500 k-points, spin-polarised): from 59 s (bands at 320 k-points) to 4.7 min (bands at 463 k-points) on 16 vCPUs, summing to 1.8 h.", "BoltzTraP2, band interpolation and Boltzmann transport, 4 runs (17 atoms, 6 bands): from 3 s (100 irreducible k-points) to 18 s (2,112 irreducible k-points) on 4 vCPUs (Intel Xeon), summing to 30 s.", "BoltzTraP2, band interpolation and Boltzmann transport, 2 runs (17 atoms, 6 bands): 87 s (6,014 irreducible k-points) and 9.3 min (13,015 irreducible k-points) on 32 vCPUs (Intel Xeon).", "Together these used 35 vCPU-hours."]}}